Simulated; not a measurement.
{"formula": "Cd4TeSe3", "space_group": "P-43m", "property": "band gap's change with temperature", "method": {"name": "the non-adiabatic theory of Allen, Heine and Cardona, with r²SCAN's electrons and harmonic phonons from displaced atoms in a supercell, and a learned potential's thermal expansion", "program": "VASP 6.6.1, with our DFT code for the Born charges, the electronic permittivity and the expansion's effect on the gap; UPET 0.3.1 for the learned potentials; phonopy 4.13.0 to test the phonons; and our own scripts for the force constants, the longest polar waves, Fröhlich's estimate and the expansion", "known_error": "In our tests on tetrahedral group IV, III–V and II–VI semiconductors, 12 slopes near 300 K were typically 12% off measurement, mostly too gentle, and 15 zero-point shifts 40% off (most against the values in Miglio et al., arXiv:2011.12765), mostly too large in size, but other crystals may err far more: in LiH the method missed nearly all of the gap's measured fall from 0 to 300 K."}, "notes": ["Each shift, and each change of the cell, is from the static crystal, whose atoms are at rest. A band edge's shift is positive upward in energy. The edges' wave vectors are the ground state's, and a real or warm crystal may order its valleys otherwise. Excitons, spin–orbit coupling and the phonons' anharmonicity are left out.", "The thermal expansion is by the quasi-harmonic approximation to first order, in the learned potential PET-OMAD, on a structure that the potential relaxed and DFT didn't. Its strains are put on the cell that is given, and DFT gives their effect on the gap.", "Such potentials' expansions are typically 10 to 20% off measurement, and sometimes far more.", "The phonons were calculated in one supercell, of 64 atoms and with one wave vector for its electrons, and interpolated to a mesh of 14×14×14, with a correction for longer polar waves.", "The interpolation has the atoms' dipoles but not their quadrupoles, which overstates the piezoelectric coupling to sound, and can steepen the gap's fall by a few hundredths of a meV/K.", "With Te, spin–orbit coupling can change an edge and its shift.", "The vibrations are calculated without rVV10, in the cell that was relaxed with it.", "Fröhlich's binding, αħω, is what the field of the polar phonons alone would give a carrier at its band edge, and is only for comparison. Its mass is the square of the mean of √m over directions and over the edge's bands, a polar phonon's energy from the edge.", "The gap at 300 K is the ground state's gap without spin–orbit coupling plus the shift, so it has that gap's error.", "The remaining notes are on the crystal's structure and ground state.", "Without spin–orbit coupling, a narrow gap in r²SCAN+rVV10 of a compound of Sb, Te, Hg or Tl can be too wide as well as too narrow.", "With spin–orbit coupling a gap in r²SCAN+rVV10 is usually too narrow, so it needn't be nearer the real one than the gap without."], "structure": {"cell": {"a": 6.206}, "sites": [["Cd", "4e", 0.2589, 0.2589, 0.2589], ["Te", "1a", 0, 0, 0], ["Se", "3c", 0, 0.5, 0.5]], "relaxed_in": "r²SCAN+rVV10", "starting_structure": "an ordered model of a disordered alloy, made by putting other elements into a structure from the Materials Project or the Crystallography Open Database and relaxing it with the learned potential PET-OMat"}, "values": {"slope_at_300_K_meV_per_K": -0.3, "zero_point_shift_meV": -51, "shift_at_300_K_meV": -119, "change_from_0_to_300_K_meV": -68, "band_gap_at_300_K_in_r²SCAN+rVV10_eV": 0.81, "by_vibrations_at_a_fixed_lattice": {"slope_at_300_K_meV_per_K": -0.27, "zero_point_shift_meV": -45, "shift_at_300_K_meV": -109}, "by_thermal_expansion": {"slope_at_300_K_meV_per_K": -0.03, "zero_point_shift_meV": -6, "shift_at_300_K_meV": -10}, "valence_edge_at_a_fixed_lattice": {"at": "Γ", "slope_at_300_K_meV_per_K": 0.17, "zero_point_shift_meV": 28, "shift_at_300_K_meV": 66}, "conduction_edge_at_a_fixed_lattice": {"at": "Γ", "slope_at_300_K_meV_per_K": -0.11, "zero_point_shift_meV": -17, "shift_at_300_K_meV": -43}, "frohlich_coupling": {"hole": 0.9, "electron": 0.35}, "frohlich_binding_meV": {"hole": 22, "electron": 8}, "frohlich_mass_m_e": {"hole": 0.63, "electron": 0.092}, "mean_electronic_permittivity": 6.9, "mean_static_permittivity": 10.2, "mean_polar_phonon_meV": 24, "mean_phonon_meV": 15, "rms_displacement_along_one_axis_pm": {"Se": {"0 K": 4.6, "300 K": 12.7}, "Cd": {"0 K": 4.8, "300 K": 14.7}, "Te": {"0 K": 4.2, "300 K": 12.8}}, "volume_change_in_a_learned_potential_percent": {"0 K": 0.32, "300 K": 0.53}}, "ground_state": {"method": "r²SCAN+rVV10", "program": "our DFT code", "energy_above_hull_meV_per_atom": 11, "band_gap_eV": 0.93, "band_gap_with_spin_orbit_eV": 0.77, "magnetic_order": "none"}, "notes_on_the_results": {"notes": ["A second learned potential, PET-MAD, gives its own expansion, likewise of a structure that it relaxed, which moves the gap by −7 meV at 0 K and −13 meV at 300 K, with a slope of −0.036 meV/K.", "Halving that mesh moves the shifts at 0 and 300 K by 14 and 5 meV, and the slope by 0.04 meV/K.", "In VASP's runs for the vibrations, the gap between the wave vectors of the ground state's edges is 0.96 eV before any shift."]}, "run_times": {"this_property": ["Our DFT code, r²SCAN single point (8 atoms, 5×5×5 k-mesh): 7 s on 4 vCPUs (AMD EPYC).", "Our DFT code, r²SCAN DFPT permittivity and Born charges with their ground state (8 atoms, 5×5×5 k-mesh, 7×7×7 k-mesh for the density and further k-points of its own for the field's response): 64 s on 16 vCPUs (AMD EPYC).", "The learned potential PET-OMAD, relaxation, and quasi-harmonic phonons in supercells (8-atom unit cell): 53 s on 4 vCPUs (AMD EPYC).", "Our DFT code, r²SCAN+rVV10 single point, 7 runs (8 atoms, 256 k-points): 7 to 18 s each on 4 vCPUs, summing to 1.8 min.", "Our DFT code, r²SCAN+rVV10 single point with band energies, 7 runs (8 atoms, 5×5×5 k-mesh, bands at 26 k-points): 13 to 21 s each on 4 vCPUs (AMD EPYC), summing to 1.9 min.", "The learned potential PET-MAD, relaxation, and quasi-harmonic phonons in supercells (8-atom unit cell): 78 s on 4 vCPUs (AMD EPYC)."]}}